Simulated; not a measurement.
{"step": "TaNCl3* → TaNCl2* + Cl*", "face": "ε-TaN(10-11)", "about": "Part of a network of reactions for the thermal atomic layer deposition of TaN on itself. The slab was cut from the crystal at rev-vdW-DF2's lattice (a = 5.210, c = 2.913 Å), and is 9.2 Å thick, with its lowest 58% of atoms held and N outermost. In rev-vdW-DF2 it had the lowest surface energy of 12 endings with the film's own formula, of 4 low-index faces that aren't polar, each in its smallest cell. In rev-vdW-DF2's tests of this slab with Cl, CO and an adatom, a finer k-mesh than the energies' moved an energy of adsorption by up to 0.02 eV (0.7%), a wider cell (where the site was the same) by 0.006 eV (0.3%), and more held layers by 0.03 eV (1.1%), where the percentages are of those energies' mean size. Vibrations are taken on a rigid slab, so by the reduced mass the stretch of a bond to one of its N, other than H's, can be a quarter or more too low. The film is taken to be this form of the crystal, though it may grow in another, or be amorphous.", "method": "Plane-wave PAW DFT in our DFT code. rev-vdW-DF2 made the structures and vibrations, from starts that learned potentials proposed, and r²SCAN+rVV10, optB88-vdW and RPBE are single points on those structures. optB88-vdW is close kin to rev-vdW-DF2, so their agreement shows little, and RPBE has no dispersion, so it binds large fragments too weakly. A star marks what is adsorbed. Each fragment is alone in its cell on a clean face, where a film that grows is crowded and rough. Energies are electronic, with no zero-point energy unless they say so. The slab is Ta48N48, with its lowest 56 atoms held, in a cell of 1.12 nm² by 27.5 Å, with a dipole correction. Its k-mesh is 2×2 shifted for structures and 3×3 shifted for energies, which are extrapolated from a Gaussian smearing of 0.2 eV. Each energy had a search for lower electronic states. rev-vdW-DF2's also tested for a magnet, and the other methods have spin only where it found one. Wavenumbers are with the slab held still, so by the reduced mass the stretch of a bond to one of its atoms is too low, by up to about half where that atom is much the lighter. Reactants and products are each at their lowest found, and apart, from runs that aren't among those timed here. Atoms count as bonded within 1.22 times the sum of their covalent radii plus 0.1 Å, and hollows of different stacking aren't told apart.", "search": "The learned potential PET-MAD began 18 scans and 40 guesses with the bonds half made, and refined the lowest, which it also tried at 24 other places. Another learned potential climbed from 32 copies of the lowest tops. DFT tried 4 of the lowest paths, and a lower one may exist. Moves between sites and conformers are taken to be faster than the step. One calculator jumped between all these structures, which is the likely cause of any warning on its trajectory's energy.", "known_errors": ["Against 15 barriers of small molecules on Ru, Rh, Ir and NiAl, derived from measurements (three are those of functionals that match molecular beams, one of them RPBE), the mean absolute error was 0.41 eV (46% of the mean size) in rev-vdW-DF2, 0.50 (55%) in r²SCAN+rVV10, 0.35 (39%) in optB88-vdW and 0.16 (18%) in RPBE. On average rev-vdW-DF2 put the 7 from the gas 0.56 eV (77%) too low, the 5 splittings on the surface 0.29 eV (31%) too low and the 3 recombinations 0.28 eV (22%) too high. In rev-vdW-DF2, 29 differences between them of over 0.2 eV (0.87 on average) were 58% off, and 86% had the right sign. So rev-vdW-DF2 missed our pass mark (0.2 eV and 25%, with differences under 50% off and 85% right in sign). RPBE met it. Trends between faces are barely tested. No measured case had a halogen, a precursor or a large ligand, or was on Mo or a silicide.", "In all 26 whole reactions that were checked against tabulated enthalpies (of metal halides, carbonyls and RuO₄), all four methods put the way from the gaseous precursor to the film too far uphill, by a mean 1.6 to 1.9 eV a molecule (47% to 57% of the mean size). Their spread doesn't show this error, and how it's shared among the steps is unknown.", "A random 162 steps were searched again on PET-MAD alone, about three times as hard and from another seed. In rev-vdW-DF2 its top was over 0.1 eV lower (about 14% of a typical barrier) in 24, and that much higher in 11. Only 10 of the lower ones were converged saddles that lead to the products, and those were at most 0.5 eV lower.", "As a test of the program alone, VASP made r²SCAN+rVV10 single points on the same structures for 1099 steps of smaller fragments without spin. Its barriers differed from our DFT code's by a mean 0.004 eV (0.6% of their mean size), and by at most 0.03."], "outcome": "The top is a saddle that was converged on DFT's forces, with a negative curvature along its mode. DFT relaxations from its two sides gave the structures before and after it. Those could stop at 0.05 eV/Å, so either may be a shelf and no true minimum.", "top_above_the_reactants_eV": {"rev-vdW-DF2": 0.02, "r²SCAN+rVV10": 0.02, "optB88-vdW": 0.02, "RPBE": 0.02, "range": "0.00 eV, of values near zero (0.00 eV without RPBE)"}, "reaction_energy_eV": {"rev-vdW-DF2": -0.69, "r²SCAN+rVV10": -0.79, "optB88-vdW": -0.71, "RPBE": -0.69, "range": "0.10 eV, 14% of their mean size (0.10 eV without RPBE)", "signs": "agree"}, "rates": {"about": "By transition-state theory, at kT/h over the highest in free energy of the top and the two sides, with no tunnelling, diffusion or count of equivalent paths. Where two fragments meet, a constant is per site, and is to be multiplied by both coverages. The adsorbate's atoms vibrate harmonically on a rigid slab, with imaginary modes and those under 50 cm⁻¹ raised to that, which understates the entropy of what is loosely bound.", "°C": [200, 300, 400], "forward": {"rev-vdW-DF2_zero_point_change_to_the_top_eV": -0.01, "rev-vdW-DF2_prefactor_over_the_top_at_300_°C_per_s": "2.3e+12", "log10_rate_constant_per_s": {"rev-vdW-DF2": [12.2, 12.3, 12.3], "r²SCAN+rVV10": [12.3, 12.3, 12.3], "optB88-vdW": [12.2, 12.2, 12.2], "RPBE": [12.2, 12.2, 12.2], "range": [0.1, 0.1, 0.1], "range_without_RPBE": [0.1, 0.1, 0.1]}}, "backward": {"rev-vdW-DF2_zero_point_change_to_the_top_eV": 0.0, "rev-vdW-DF2_prefactor_over_the_top_at_300_°C_per_s": "2.7e+12", "log10_rate_constant_per_s": {"rev-vdW-DF2": [4.9, 6.2, 7.1], "r²SCAN+rVV10": [3.8, 5.3, 6.4], "optB88-vdW": [4.7, 6.0, 7.0], "RPBE": [4.8, 6.1, 7.1], "range": [1.1, 0.9, 0.7], "range_without_RPBE": [1.1, 0.9, 0.7]}}}, "in_rev-vdW-DF2": {"apart": {"TaNCl3*": "Ta to 1 N and 2 Ta; Cl to 1 Ta (×2); N to 2 Ta", "TaNCl2*": "Ta to 1 N and 4 Ta; Cl to 1 Ta; N to 2 Ta", "Cl*": "Cl to 2 Ta"}, "along_the_path": {"before": {"eV_against_the_top_on_the_structures_mesh": -0.02, "parting_Ta1–Cl3_Å": 2.67, "bonded": "Ta to 1 N and 2 Ta; Cl to 1 Ta (×2); N to 2 Ta"}, "top": {"eV_against_the_top_on_the_structures_mesh": 0.0, "parting_Ta1–Cl3_Å": 2.92, "bonded": "Ta to 1 N and 2 Ta; Cl to 1 Ta (×2); N to 2 Ta"}, "after": {"eV_against_the_top_on_the_structures_mesh": -0.18, "parting_Ta1–Cl3_Å": 3.96, "bonded": "Ta to 1 N and 2 Ta; Cl to 2 Ta; Cl to 1 Ta; N to 2 Ta"}}, "at_the_top": {"bonds_to_the_slab_Å": {"Ta1–N(s)": [2.0], "Ta1–Ta(s)": [2.92, 3.23], "Cl3–Ta(s)": [2.5], "Cl4–Ta(s)": [2.59], "N5–Ta(s)": [2.11, 2.23]}, "own_bonds_Å": {"Ta1–Cl2": 2.33, "Ta1–Cl3": 2.92, "Ta1–Cl4": 2.41, "Ta1–N5": 1.85}, "bader_charge_e": -1.04, "bader_charges_e": {"Ta1": 2.22, "Cl2": -0.58, "Cl3": -0.65, "Cl4": -0.6, "N5": -1.43}, "work_function_eV": {"clean": 4.28, "with_it": 4.74}, "d_band_centre_of_the_bonded_atoms_when_clean_eV": 0.86, "largest_move_of_a_slab_atom_Å": 0.12, "wavenumbers_cm-1": "27i 44 64 87 92 132 146 172 193 236 283 318 362 428 828", "structure_Å": "Ta1 0.00 0.00 1.60; Cl2 0.51 0.49 3.82; Cl3 2.91 -0.28 1.58; Cl4 -1.84 -1.52 1.96; N5 -0.60 1.48 0.66; Ta(s) 0.00 0.53 -1.27; Ta(s) -1.28 -2.09 -0.51; N(s) 0.50 -1.15 0.04; Ta(s) 4.10 0.53 -0.47; Ta(s) -1.26 3.12 -0.48"}}, "run_times": ["a search for a fragment's poses with the learned potential PET-MAD (101 atoms): 698 s on 16 vCPUs (Intel Xeon).", "a search for a step's saddles with the learned potential PET-MAD (101 atoms): 708 s on 16 vCPUs (Intel Xeon).", "rev-vdW-DF2 search for a saddle and its ends in our DFT code, with the learned potential PET-MAD choosing the steps, 2 runs (101 atoms): 768 to 3,567 s each on 16 vCPUs (Intel Xeon).", "rev-vdW-DF2 relaxation of a slab in our DFT code (96 atoms): 72 s on 16 vCPUs (AMD EPYC).", "rev-vdW-DF2 single point on a slab in our DFT code, with a search for lower electronic states, 3 runs (96 to 101 atoms): 88 to 993 s each on 16 vCPUs (AMD EPYC, Intel Xeon).", "r²SCAN+rVV10 single point on a slab in our DFT code, with a search for lower electronic states, 2 runs (96 to 101 atoms): 280 to 1,385 s each on 16 vCPUs (AMD EPYC, Intel Xeon).", "optB88-vdW single point on a slab in our DFT code, with a search for lower electronic states, 2 runs (96 to 101 atoms): 110 to 127 s each on 16 vCPUs (AMD EPYC, Intel Xeon).", "RPBE single point on a slab in our DFT code, with a search for lower electronic states, 2 runs (96 to 101 atoms): 93 to 103 s each on 16 vCPUs (AMD EPYC, Intel Xeon).", "searches for saddles and their ends with a learned potential, and not DFT (101 atoms): 24 s on one shared H100.", "rev-vdW-DF2 force constants of an adsorbate by finite differences in our DFT code (101 atoms): 1,295 s on 16 vCPUs (Intel Xeon)."]}